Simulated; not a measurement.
{"formula": "Pd3Au", "space_group": "I4/mmm", "property": "relaxed structure and formation energy", "method": {"name": "r²SCAN", "program": "dft", "known_error": "On alloys and other crystals with few anions or none in our tests, it missed measured formation enthalpies by 0.05 eV per atom and volumes by 1.5% on average. Its competing phases and elements may have used any of our builds. Put on one zero, their energies agreed within 0.13 meV per atom in nine of ten, but about one magnetic run in fifty ended in another state."}, "notes": ["A learned potential took the relaxation's first steps, and DFT finished it. No distortion of lower symmetry was looked for, except any that an order of spins or orbitals brings, so the crystal may be unstable against one.", "The values with spin–orbit coupling rest on a further run, with no atom moved and the spins started along c. All the others leave it out.", "The hull is built from a list of measured and predicted phases of these elements, in the same method. Most of those were relaxed by a learned potential and then loosely by DFT, which in a few left the potential's cell as it was.", "In our tests the cohesive energies of 22 transition metals missed by 0.4 eV per atom on average, and a compound carries its elements' errors in proportion.", "The states at the Fermi level are averaged over about 0.1 eV.", "A label such as Pd1 counts that element's sites, in the structure's order.", "The formation energy is relative to fcc Pd (ferromagnetic in r²SCAN, unlike the real metal; the moments lower that metal by about 10 meV per Pd atom) and fcc Au."], "caution": "Some of these results are doubtful; see the notes after them.", "structure": {"cell": {"a": 3.964, "c": 7.928}, "sites": [["Pd", "2a", 0, 0, 0], ["Pd", "4d", 0, 0.5, 0.25], ["Au", "2b", 0, 0, 0.5]], "relaxed_in": "r²SCAN", "before_relaxation": {"source": "a calculated one from the Alexandria database", "space_group": "I4/mmm", "cell": {"a": 4.002, "c": 8.004}, "sites": [["Pd", "2a", 0, 0, 0], ["Pd", "4d", 0, 0.5, 0.25], ["Au", "2b", 0, 0, 0.5]]}}, "values": {"formation_energy_eV_per_atom": -0.056, "energy_above_hull_meV_per_atom": 0, "cohesive_energy_eV_per_atom": 3.99, "band_gap_eV": 0.0, "states_at_fermi_level_per_eV_per_atom": 1.16, "unenhanced_sommerfeld_coefficient_mJ_per_K2_per_mol_of_atoms": 2.74, "density_g_per_cm3": 13.76, "volume_Å3_per_atom": 15.58, "magnetic_order": "ferromagnetic", "kind_of_order_is_decided_in_this_method": true, "net_moment_μB_per_formula_unit": 0.82, "formation_energy_with_spin_orbit_eV_per_atom": -0.065, "band_gap_with_spin_orbit_eV": 0.0, "states_at_fermi_level_with_spin_orbit_per_eV_per_atom": 1.34, "dimensions_of_bonding": 3, "is_polar": false, "nearest_neighbours_Å": {"Pd–Au": 2.8, "Pd–Pd": 2.8}, "neighbours": {"Pd1": "8 Pd at 2.80 Å and 4 Au at 2.80 Å [cuboctahedron]", "Pd2": "8 Pd at 2.80 Å and 4 Au at 2.80 Å [cuboctahedron]", "Au": "12 Pd at 2.80 Å [cuboctahedron]"}, "shortest_distances_of_other_pairs_Å": {"Au–Au": 3.96}, "lowest_mixture_of_other_formulas": [{"formula": "PdAu", "space_group": "I4_1/amd", "share_of_atoms": 0.5, "formation_energy_eV_per_atom": -0.111, "structure_is_from": "our own calculations"}, {"formula": "Pd", "share_of_atoms": 0.5}], "energy_above_that_mixture_meV_per_atom": -1}, "notes_on_the_results": {"notes": ["Another structure of this formula, one from the Materials Project in space group Pm-3m, lies 1 meV per atom above the crystal, which counts as a tie, and has nearly the same volume.", "The relaxed crystal is itself among the listed phases, one built by analogy with a form of Pd₃Cu.", "DFT often gives a metal weak moments that the real one lacks, so this one's may not be real.", "Spin–orbit coupling's change in the states at the Fermi level is so large that it may come from a sharp peak in the density of states, and is then unreliable.", "Spin–orbit coupling takes its largest spin moment from 0.24 to 0.15 μB."]}, "run_times": {"relaxation_and_ground_state": ["The learned potential PET-MAD, first guess at the structure, which DFT may not use (4 atoms): 13 s on 4 vCPUs (AMD EPYC).", "r²SCAN single point, 8 runs: from 5 s (4 atoms, 128 k-points, spin-polarised) to 31 s (8 atoms, 400 k-points, spin-polarised, light settings) on 4 vCPUs (AMD EPYC), summing to 1.9 min.", "r²SCAN single point (8 atoms, 432 k-points, spin-polarised, light settings): 19 s on 16 vCPUs (AMD EPYC).", "r²SCAN relaxation, 2 runs (4 atoms, 600 k-points, spin-polarised): 15 s (5 steps) and 16 s (4 steps) on 4 vCPUs (AMD EPYC).", "r²SCAN relaxation, 2 runs (4 atoms, 3,456 k-points, 5 steps): 11 s and 19 s (spin-polarised) on 16 vCPUs (AMD EPYC).", "r²SCAN single point with band energies (4 atoms, 3,456 k-points, bands at 301 k-points, spin-polarised): 14 s on 16 vCPUs (AMD EPYC).", "r²SCAN single point with density of states (4 atoms, 2,000 k-points, spin-polarised): 21 s on 4 vCPUs (AMD EPYC).", "r²SCAN+SOC single point with density of states (4 atoms, 2,000 k-points): 24 s on 16 vCPUs (AMD EPYC).", "Together these used 35 vCPU-minutes."]}}